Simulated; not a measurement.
{"formula": "TiIrZnAl", "space_group": "F-43m", "property": "spin–orbit splittings at the band edges", "method": {"name": "r²SCAN with spin–orbit coupling", "program": "dft", "known_error": "In our tests on 11 semiconductors with no atom heavier than tellurium, r²SCAN's split-off energies were typically 5% under the measured ones (in Carrier and Wei, arXiv:cond-mat/0403409), while its gaps are usually too narrow, and its spin splittings have had only one test against measurement (Sakano et al., arXiv:1205.3005)."}, "notes": ["The bands, and so the gap, were made self-consistent with spin–orbit coupling, with no atom moved.", "The remaining notes are on the crystal's structure and ground state.", "In an intermetallic compound, boride, carbide or silicide of a transition metal, the gap in r²SCAN can be too wide as well as too narrow."], "structure": {"cell": {"a": 6.117}, "sites": [["Ti", "4a", 0, 0, 0], ["Ir", "4c", 0.25, 0.25, 0.25], ["Zn", "4d", 0.75, 0.75, 0.75], ["Al", "4b", 0.5, 0.5, 0.5]], "relaxed_in": "r²SCAN", "starting_structure": "a calculated one from the Alexandria database"}, "values": {"r²SCAN_gap_without_the_coupling_eV": 0.42, "r²SCAN_gap_with_the_coupling_eV": 0.39, "valence_top_at": "L", "conduction_bottom_at": "X", "valence_spin_splitting_meV": 0, "valence_spin_splitting_coefficient_α_eV_Å": "under 0.05", "conduction_spin_splitting_meV": 0, "conduction_spin_splitting_coefficient_α_eV_Å": "under 0.05"}, "ground_state": {"method": "r²SCAN", "program": "dft", "energy_above_hull_meV_per_atom": 0, "magnetic_order": "none"}, "notes_on_the_results": {"notes": ["Without the coupling, neither edge is a threefold level that lies clear of the other bands, so no split-off energy is given.", "Spins at the valence edge: the band's two branches lie within 1 meV of each other. Near L they have no splitting that is linear in k, or one with a coefficient under 0.05 eV Å.", "Spins at the conduction edge: the band's two branches lie within 1 meV of each other. Near X they have no splitting that is linear in k, or one with a coefficient under 0.05 eV Å."]}, "run_times": {"this_property": ["r²SCAN+SOC single point with band energies (4 atoms, 7×7×7 k-mesh, with a search for the band edges over many further k-points): 12 s on 4 vCPUs (AMD EPYC)."]}}